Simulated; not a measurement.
{"title": "The residual resistivity of Al3Nb (D022) with Al on sites of Nb, 12.0 for each 100 of all its sites, which is 48% of its Nb sites", "composition, at.%": {"Al": 87.0, "Nb": 13.0}, "the perfect crystal": "Al3Nb (D022), I4/mmm (139)", "series": ["The residual resistivity of Al3Nb (D022) with Al on sites of Nb", "The residual resistivity of Al3Nb (D022) with defects, about 12 for each 100 of all the crystal's sites", "The residual resistivity of aluminides with Al on sites of the other element, about 12 for each 100 of all the crystal's sites"], "method": "The Kubo–Greenwood formula, summed by our own script on the levels and velocities of plane-wave PAW DFT in VASP 6.6.1, in r²SCAN, PBEsol and LDA, all on structures that PBEsol relaxed at 400 eV on 2×2×2 k-points. Each method has one self-consistent run on each cell, on 8 other inequivalent k-points, at 400 eV, with a Gaussian smearing of 0.1 eV and the PBE PAW datasets Al and Nb_pv. The runs have no spin, and no moments were tried. A periodic cell conducts perfectly by itself, so each one's conductivity, as a mean over directions, was summed with an added scattering rate η of 0.1 to 0.5 eV (a Lorentzian's half width), and fitted to 1/(ρ + aη) + cη. The result is the cells' mean ρ, and the extrapolation is our own. The atoms are at rest, so it leaves out phonons, as well as grain boundaries, surfaces, spin–orbit coupling and localisation beyond the cell.", "structures found by": "Three supercells of different shapes each had 144 Al and 48 Nb sites. In each, 23 random Nb atoms were replaced by Al. Each cell was shaken and relaxed on the learned potential PET-MAD, and PBEsol then relaxed its atoms and its cell. The disorder is frozen in, and wasn't annealed. We didn't calculate whether the crystal would hold so much, or would hold it in this form, so a real film may instead have other defects, clusters or a second phase.", "our tests": "We compared about 680 of our results with about 3 defects for each 100 sites, in PBEsol, with the dilute limit by another method and program, which they needn't match exactly. In hosts with ample carriers, about 530 defects with no spin gave a median of 0.99 times that limit, with four fifths between 0.78 and 1.22 times, and all between 0.3 and 2.5. Another 70 weak scatterers, whose limit is under 5 µΩ·cm, gave 0.8 to 2.3 times, and 34 that were run with spin 0.2 to 1.9. In semimetals and other hosts with few carriers, 46 gave 0.1 to 3.3 times. That leaves out the cases that we call unresolved and ten whose guests lay in another place, and no larger amount was compared. The functionals share these errors, so their spread is no bound on them.", "lab check": "This method narrowly passed its lab check on crystals. r²SCAN (or PBEsol, for three with moments) was off by a factor of 1.32 on average, where our limit for passing is 1.35, against the measured residual resistivities of 21 crystals with 2 to 26% of vacancies or solutes. It gave 0.6 to 1.3 times the measured value, but 3.5 times for one nitride whose perfect crystal is unstable. It put in the right order all ten pairs that differ only in amount, and whose measured values differ by over 20%. None had interstitials or exchanged atoms, and none was of NiAl, TiN, Ru, Mo, Rh or Ir.", "doubts": ["Some of these results are doubtful; see the notes after them."], "results": {"r²SCAN": {"the residual resistivity, in µΩ·cm": 118, "the same from each cell alone, µΩ·cm": [119, 120, 114], "the same from η of 0.2 to 0.6 eV, µΩ·cm": 119, "the same for the perfect crystal, which should give zero, µΩ·cm": 36.5, "states at the Fermi level, per eV and atom": 0.34, "the perfect crystal's states there": 0.14}, "PBEsol": {"the residual resistivity, in µΩ·cm": 116, "the same from each cell alone, µΩ·cm": [120, 117, 111], "the same from η of 0.2 to 0.6 eV, µΩ·cm": 116, "the same for the perfect crystal, which should give zero, µΩ·cm": 58.0, "states at the Fermi level, per eV and atom": 0.37, "the perfect crystal's states there": 0.15}, "LDA": {"the residual resistivity, in µΩ·cm": 116, "the same from each cell alone, µΩ·cm": [121, 117, 111], "the same from η of 0.2 to 0.6 eV, µΩ·cm": 116, "the same for the perfect crystal, which should give zero, µΩ·cm": 56.7, "states at the Fermi level, per eV and atom": 0.37, "the perfect crystal's states there": 0.15}}, "the methods' range, as % of their mean": 2, "the resistivity over the number of defects for each 100 of all the sites, µΩ·cm": {"r²SCAN": 9.9, "PBEsol": 9.7, "LDA": 9.7}, "each element's rough share of the states at the Fermi level within the atoms' spheres, in r²SCAN, %": {"Al": 39, "Nb": 61}, "the relaxed cells, in PBEsol": {"density, g/cm³": 3.68, "the perfect crystal's density, g/cm³": 4.6, "swelling over the perfect crystal with as many sites, % by volume (unsure by 0.5 points or more)": 2.3, "the largest principal strain of any cell against the perfect crystal, at equal volumes, % (unsure by up to 2 points)": 4.5, "rms move of the atoms from their sites, Å": 0.08, "shortest and typical distance from an atom of the first element to the nearest of the second, Å": {"Nb–Nb": [3.74, 3.84], "Nb–Al": [2.68, 2.74], "Al–Al": [2.68, 2.76]}}, "the first cell": {"vectors, Å": [[-7.866, 7.972, -8.269], [3.904, 11.84, 8.188], [11.809, 3.982, -8.281]], "atoms, Å": [["Al", 3.95, 11.93, -12.45], ["Al", -5.91, 8.03, -6.19], ["Al", 11.8, 6.04, -6.23], ["Al", 11.73, 4.02, -8.26], ["Al", -1.99, 10.01, -8.28], ["Al", 0.0, 9.96, -10.37], ["Al", 5.86, 3.97, -2.13], ["Al", -3.99, 7.91, -4.09], ["Al", -1.98, 7.96, -6.22], ["Al", -3.98, 9.96, -6.17], ["Al", 9.83, 9.94, -8.33], ["Al", 0.02, 5.93, -2.14], ["Al", -1.91, 7.87, -2.12], ["Al", 0.02, 7.93, -4.21], ["Al", 1.94, 7.91, -6.24], ["Al", -0.03, 9.96, -6.22], ["Al", 1.95, 9.94, -8.29], ["Al", 3.92, 9.93, -10.36], ["Al", 1.98, 11.94, -10.33], ["Al", 2.07, 9.91, -12.41], ["Al", 3.93, 15.94, -12.37], ["Al", -5.91, 11.9, -6.2], ["Al", 11.78, 9.9, -6.26], ["Al", 1.96, 5.94, -0.03], ["Al", 3.85, 5.92, -2.15], ["Al", 1.94, 7.86, -2.15], ["Al", 3.8, 7.91, -4.15], ["Al", 5.91, 7.95, -6.23], ["Al", 3.9, 9.89, -6.19], ["Al", 5.95, 9.94, -8.28], ["Al", 7.88, 9.93, -10.38], ["Al", 5.86, 11.91, -10.34], ["Al", 5.83, 9.87, -12.41], ["Al", -3.93, 11.85, -4.07], ["Al", -2.05, 11.96, -6.22], ["Al", -3.93, 13.91, -6.23], ["Al", 5.86, 5.91, -0.07], ["Al", 7.88, 5.96, -2.1], ["Al", 5.86, 7.91, -2.13], ["Al", 5.86, 6.06, -4.18], ["Al", 7.89, 7.97, -4.18], ["Al", 9.86, 7.95, -6.25], ["Al", 7.93, 9.9, -6.25], ["Al", 1.94, 13.9, -8.23], ["Al", 3.91, 13.85, -10.28], ["Al", 1.94, 15.89, -10.32], ["Al", -1.93, 9.89, -0.07], ["Al", 0.01, 9.9, -2.14], ["Al", -1.98, 11.9, -2.08], ["Al", -1.91, 9.89, -4.17], ["Al", -0.05, 11.94, -4.21], ["Al", 1.93, 11.92, -6.21], ["Al", -0.07, 13.93, -6.22], ["Al", -0.03, 11.97, -8.31], ["Al", 11.82, 11.87, -4.17], ["Al", 1.95, 7.96, 2.02], ["Al", -0.01, 9.87, 2.01], ["Al", 2.01, 9.91, -0.08], ["Al", 3.9, 9.88, -2.08], ["Al", 1.95, 11.89, -2.09], ["Al", 1.93, 9.95, -4.17], ["Al", 3.92, 11.84, -4.09], ["Al", 5.91, 11.84, -6.19], ["Al", 3.91, 13.85, -6.19], ["Al", 5.88, 13.83, -8.23], ["Al", 7.87, 13.86, -10.36], ["Al", 5.88, 15.86, -10.31], ["Al", 5.93, 17.84, -8.34], ["Al", -3.94, 13.9, -2.05], ["Al", 13.78, 11.92, -2.1], ["Al", -5.84, 13.92, -4.15], ["Al", -3.93, 15.92, -4.15], ["Al", -2.01, 15.85, -6.22], ["Al", 3.88, 9.86, 2.0], ["Al", 5.88, 9.88, -0.06], ["Al", 7.88, 9.87, -2.11], ["Al", 5.91, 11.85, -2.08], ["Al", 5.81, 9.81, -4.15], ["Al", 7.87, 11.81, -4.17], ["Al", 9.92, 11.89, -6.27], ["Al", 7.89, 13.82, -6.23], ["Al", 7.94, 11.96, -8.31], ["Al", -0.01, 15.83, -4.17], ["Al", 1.93, 15.88, -6.24], ["Al", -0.01, 17.82, -6.27], ["Al", 1.95, 17.86, -8.32], ["Al", 11.79, 9.93, -2.09], ["Al", 9.87, 11.87, -2.08], ["Al", -2.0, 13.84, -0.02], ["Al", -0.05, 13.84, -2.13], ["Al", -1.99, 15.87, -2.09], ["Al", 11.75, 15.83, -4.18], ["Al", 1.92, 11.79, 1.99], ["Al", -0.01, 13.8, 2.0], ["Al", 1.95, 13.81, -0.06], ["Al", 3.93, 13.86, -2.09], ["Al", 1.94, 15.87, -2.16], ["Al", 1.97, 13.81, -4.17], ["Al", 3.88, 15.85, -4.16], ["Al", 5.86, 15.84, -6.23], ["Al", 3.92, 17.87, -6.28], ["Al", 3.95, 15.87, -8.29], ["Al", 5.91, 21.82, -8.29], ["Al", -3.98, 17.84, -2.09], ["Al", 13.74, 15.81, -2.13], ["Al", 3.87, 11.86, 4.05], ["Al", 5.9, 11.86, 1.98], ["Al", 3.89, 13.84, 1.96], ["Al", 3.96, 11.89, -0.02], ["Al", 5.9, 13.91, -0.08], ["Al", 7.89, 13.89, -2.14], ["Al", 5.89, 15.87, -2.15], ["Al", 5.87, 13.81, -4.14], ["Al", 7.86, 15.83, -4.24], ["Al", 9.86, 15.8, -6.26], ["Al", 7.83, 17.81, -6.27], ["Al", 7.81, 15.78, -8.29], ["Al", -2.0, 17.88, -0.06], ["Al", 0.02, 17.91, -2.15], ["Al", 5.85, 11.85, 6.12], ["Al", 5.88, 9.91, 4.08], ["Al", 7.87, 11.88, 4.0], ["Al", 2.0, 19.83, -6.32], ["Al", 7.88, 13.89, 1.97], ["Al", 7.86, 11.9, -0.07], ["Al", 9.88, 13.86, -0.06], ["Al", 11.8, 13.8, -2.1], ["Al", 9.83, 15.82, -2.17], ["Al", 3.94, 19.84, -4.22], ["Al", 5.89, 19.75, -6.26], ["Al", 3.95, 21.78, -6.27], ["Al", -3.91, 4.05, -4.2], ["Al", 1.92, 15.88, 1.93], ["Al", -3.93, 6.05, -6.22], ["Al", 0.03, 15.87, -0.1], ["Al", 1.95, 17.92, -0.11], ["Al", 3.89, 17.9, -2.12], ["Al", 1.94, 19.87, -2.17], ["Al", 9.84, 6.03, -8.34], ["Al", -0.03, 2.03, -2.12], ["Al", -1.96, 4.06, -2.12], ["Al", 1.91, 13.86, 4.02], ["Al", -0.01, 3.97, -4.25], ["Al", 5.87, 15.85, 1.92], ["Al", -0.02, 6.03, -6.29], ["Al", 3.85, 15.86, -0.12], ["Al", 5.84, 17.82, -0.12], ["Al", 7.81, 17.81, -2.2], ["Al", 1.97, 7.92, -10.35], ["Al", 7.83, 19.7, -4.27], ["Al", 9.83, 19.81, -6.31], ["Al", 7.84, 21.8, -6.27], ["Al", 1.93, 1.98, -0.06], ["Al", 3.96, 2.0, -2.13], ["Al", 1.96, 4.0, -2.15], ["Al", 5.85, 13.83, 4.03], ["Al", 3.92, 3.97, -4.2], ["Al", 5.94, 4.0, -6.23], ["Al", 3.89, 5.98, -6.24], ["Al", 5.93, 5.96, -8.3], ["Al", 11.82, 17.86, -2.21], ["Al", 5.9, 7.96, -10.39], ["Al", 9.87, 17.89, -4.25], ["Al", 7.89, 3.98, -4.17], ["Al", 9.86, 4.03, -6.22], ["Al", 7.93, 6.01, -6.25], ["Al", 11.87, 15.8, -0.07], ["Nb", 9.85, 13.84, 4.0], ["Nb", -3.94, 8.05, -8.28], ["Nb", -1.93, 5.98, -4.21], ["Nb", 0.0, 8.06, -8.28], ["Nb", 0.03, 4.01, -0.06], ["Nb", 1.9, 5.92, -4.23], ["Nb", 3.96, 7.97, -8.29], ["Nb", 3.87, 3.98, -0.02], ["Nb", 7.83, 7.94, -8.35], ["Nb", 2.0, 13.93, -12.41], ["Nb", 0.06, 7.9, -0.07], ["Nb", 3.92, 11.83, -8.21], ["Nb", 5.83, 13.95, -12.35], ["Nb", 3.91, 7.85, -0.07], ["Nb", 7.79, 7.89, -0.03], ["Nb", 9.88, 9.92, -4.16], ["Nb", -2.05, 13.88, -4.14], ["Nb", -0.01, 11.84, -0.09], ["Nb", 1.91, 9.88, 4.12], ["Nb", 9.85, 13.78, -4.19], ["Nb", 4.02, 19.83, -8.32], ["Nb", 1.98, 17.88, -4.21], ["Nb", 5.79, 17.79, -4.22], ["Nb", 7.83, 19.86, -8.3], ["Nb", 7.9, 15.9, -0.11]]}, "notes_on_the_results": {"doubts": ["The perfect crystal should give zero, but gives 37 µΩ·cm in r²SCAN, 58 µΩ·cm in PBEsol and 57 µΩ·cm in LDA, as the fit can take low transitions between a crystal's own bands for scattering. So the method may not resolve this value, which could be much too high.", "The perfect crystal has few or slow carriers, which so few k-points sample poorly, so with few or weak defects the value may be off severalfold.", "A cell changed its shape by 5%, which a film's surroundings might not allow."]}, "run_times": ["relaxations with the learned potential PET-MAD, and not DFT, 4 runs (192 atoms): 24 to 31 s each on 4 vCPUs (Intel Xeon).", "PBEsol relaxation, in VASP, 4 runs (192 atoms): 387 to 1,542 s each on 32 vCPUs (AMD EPYC, Intel Xeon).", "r²SCAN single point with optical matrix elements, in VASP, 6 runs (192 atoms): 908 to 2,060 s each on 32 vCPUs (AMD EPYC, Intel Xeon).", "PBEsol single point with optical matrix elements, in VASP, 6 runs (192 atoms): 732 to 1,427 s each on 32 vCPUs (AMD EPYC, Intel Xeon).", "LDA single point with optical matrix elements, in VASP, 6 runs (192 atoms): 597 to 1,645 s each on 32 vCPUs (AMD EPYC, Intel Xeon)."]}